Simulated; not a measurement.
{"material": "amorphous Lu₀.₆Y₀.₄O₁.₂₉N₀.₁₄ on 4H-SiC", "family": "amorphous insulators on GaN and silicon carbide", "design": {"channel": "4H-SiC", "host": "Lu", "guest": "Y", "share": 0.4, "nitrogen": 0.1}, "what": "one cell of amorphous Lu₀.₆Y₀.₄O₁.₂₉N₀.₁₄", "formula": "Lu24Y16N6O51", "method": "Quenched from the melt with the learned potential PET-MAD, which also gave the vibrations, and relaxed with its cell in r²SCAN (our DFT code). The gap with vibrations is from one snapshot, so its difference from the gap at rest is noisy. A gap is at Γ. It passes over one filled level for every 20 anions, and up to as many empty ones that are spread over fewer than ten atoms. The optical permittivity is from r²SCAN in VASP.", "check_against_measurements": {"summary": "Barriers for holes were compared with 18 photoemission values from three groups, mostly of simple oxides on GaN. A change of insulator within one group's values was 0.63 eV off, against 1.03 eV for predicting no change, but among the metal oxides alone it was hardly better than predicting no change. Barriers for electrons failed the same check (1.6 eV off, no better than no change), and oxynitrides, the interface's own dipole and the other properties are unchecked.", "properties": {"barrier for holes": {"bar": "missed, with an error in a change of 0.63 eV, where 0.5 was allowed and predicting no change gives 1.03", "least_change_taken_as_resolved": "0.65 eV"}}, "failed": {"barrier for electrons": "an error in a change of 1.63 eV, against a bar of 0.50 and 1.60 for predicting no change"}}, "known_limit": "Against 12 measured cases on GaN and SiC, ten of this method's conduction edges were within about 0.8 eV, as often high as low. MgO's was about 3 eV too low, and that of an oxide of Al and Ti 1.5 eV too high. So a change in the barrier for electrons between insulators was no better than predicting none.", "caveats": ["By our own rule, a cell is partly crystallised if its cations' strongest Bragg peak is over half a perfect crystal's. Glassy ones have 0.15 to 0.4 of it, and some lie between.", "The hybrid's gaps of these glasses can miss those of real films by about 2 eV either way. Silica's is 9.9 eV against a measured 8.9 (Afanas'ev and Stesmans, 2000), and MgO's barriers on GaN are 2.3 eV for holes and 0.1 for electrons, against a measured 1.2 and 2.8 (Supardan and colleagues, 2019)."], "quench_ps": 14.1, "partly_crystallised": false, "density_g_cm3": 7.3, "optical_permittivity_zz": 3.828, "gap_ev": {"r2scan": 2.954, "hse06": 3.781, "dielectric_dependent_pbe0": 4.586, "dielectric_dependent_pbe0_with_vibrations": 4.62}, "cations": {"Lu": {"anions_around": 5.625, "median_bond_angstrom": 2.219}, "Y": {"anions_around": 5.875, "median_bond_angstrom": 2.276}}, "largest_force_left_ev_angstrom": 0.048, "structure_from_learned_potential": {"lattice_angstrom": [[11.412, 0.0, 0.0], [0.0, 11.412, 0.0], [0.0, 0.0, 11.412]], "sites_fractional": [["O", 0.1718, 0.1187, 0.8493], ["Lu", 0.5984, 0.5435, 0.2621], ["O", 0.172, 0.5748, 0.4912], ["Y", 0.8631, 0.4095, 0.0672], ["Lu", 0.3683, 0.6624, 0.4537], ["O", 0.4924, 0.521, 0.8259], ["O", 0.497, 0.6129, 0.0908], ["Y", 0.2325, 0.9481, 0.9257], ["O", 0.492, 0.7337, 0.577], ["O", 0.5191, 0.7817, 0.8242], ["O", 0.4808, 0.3156, 0.9962], ["O", 0.7634, 0.6572, 0.8412], ["N", 0.2784, 0.6526, 0.7483], ["O", 0.5598, 0.1342, 0.207], ["Lu", 0.7211, 0.9151, 0.1955], ["Lu", 0.3672, 0.3364, 0.395], ["O", 0.9806, 0.8532, 0.5888], ["O", 0.6829, 0.2386, 0.6876], ["Lu", 0.3691, 0.8331, 0.6851], ["Y", 0.6261, 0.3753, 0.5334], ["N", 0.7421, 0.5491, 0.1366], ["O", 0.3284, 0.9458, 0.236], ["Lu", 0.6189, 0.2831, 0.1262], ["Lu", 0.8635, 0.3797, 0.374], ["Lu", 0.9275, 0.9012, 0.4151], ["O", 0.6026, 0.9924, 0.5477], ["O", 0.9849, 0.4931, 0.2418], ["Y", 0.3689, 0.4478, 0.0952], ["O", 0.7512, 0.2488, 0.4512], ["O", 0.3635, 0.833, 0.0071], ["O", 0.7912, 0.2917, 0.2128], ["O", 0.9377, 0.1858, 0.7856], ["Y", 0.7932, 0.1123, 0.8966], ["Lu", 0.1632, 0.8671, 0.2351], ["O", 0.7332, 0.302, 0.9668], ["Y", 0.1294, 0.5628, 0.8584], ["Lu", 0.8643, 0.786, 0.7246], ["O", 0.6147, 0.0778, 0.8509], ["O", 0.4049, 0.9991, 0.7668], ["Lu", 0.3819, 0.1041, 0.1791], ["Y", 0.133, 0.1406, 0.4244], ["O", 0.5977, 0.8441, 0.0705], ["N", 0.8273, 0.031, 0.074], ["O", 0.2753, 0.8115, 0.5229], ["O", 0.5704, 0.92, 0.3077], ["Y", 0.0698, 0.2783, 0.8898], ["Y", 0.3582, 0.4626, 0.6993], ["O", 0.2577, 0.4507, 0.2619], ["N", 0.9243, 0.3957, 0.5767], ["O", 0.2366, 0.3058, 0.0276], ["Y", 0.1317, 0.321, 0.1924], ["Lu", 0.0403, 0.0159, 0.7255], ["Y", 0.6091, 0.6535, 0.711], ["O", 0.7325, 0.7544, 0.6049], ["N", 0.1797, 0.3992, 0.7643], ["Y", 0.5995, 0.3532, 0.8343], ["O", 0.8291, 0.7714, 0.0988], ["Lu", 0.5122, 0.9422, 0.9251], ["Lu", 0.1407, 0.5926, 0.3096], ["O", 0.1078, 0.8966, 0.061], ["Lu", 0.3397, 0.2162, 0.8921], ["O", 0.9581, 0.4514, 0.8994], ["Lu", 0.6813, 0.6796, 0.0131], ["Lu", 0.4464, 0.8006, 0.1957], ["O", 0.4424, 0.2805, 0.7455], ["Lu", 0.8663, 0.4988, 0.7387], ["Lu", 0.8653, 0.659, 0.2427], ["Y", 0.861, 0.2145, 0.6078], ["Lu", 0.932, 0.8936, 0.0069], ["Lu", 0.622, 0.818, 0.4631], ["Lu", 0.5361, 0.1124, 0.6777], ["O", 0.2218, 0.294, 0.507], ["O", 0.0132, 0.2522, 0.3331], ["O", 0.2474, 0.5671, 0.0064], ["O", 0.7817, 0.7908, 0.3438], ["Lu", 0.9035, 0.1373, 0.2113], ["O", 0.054, 0.0001, 0.3119], ["O", 0.5018, 0.23, 0.4797], ["Y", 0.1311, 0.7342, 0.6175], ["O", 0.8049, 0.0284, 0.3349], ["N", 0.8975, 0.9405, 0.8295], ["O", 0.3762, 0.0696, 0.9991], ["O", 0.2652, 0.2052, 0.2823], ["Lu", 0.1106, 0.4165, 0.5841], ["O", 0.6839, 0.4736, 0.6935], ["O", 0.1762, 0.8827, 0.7519], ["O", 0.2778, 0.7126, 0.2769], ["O", 0.5168, 0.6909, 0.3406], ["Y", 0.3912, 0.6655, 0.9221], ["O", 0.0036, 0.0909, 0.5556], ["O", 0.0252, 0.749, 0.3107], ["Y", 0.626, 0.1023, 0.3916], ["O", 0.9933, 0.2577, 0.0739], ["O", 0.7141, 0.4922, 0.3998], ["O", 0.9924, 0.6383, 0.7272], ["O", 0.5003, 0.3871, 0.2401], ["O", 0.434, 0.4782, 0.5132]]}, "structure_after_r2scan": {"lattice_angstrom": [[11.556, 0.271, -0.177], [0.271, 11.499, 0.038], [-0.177, 0.038, 11.173]], "sites_fractional": [["O", 0.1773, 0.1164, 0.8624], ["Lu", 0.5941, 0.5456, 0.2565], ["O", 0.1671, 0.5699, 0.491], ["Y", 0.8643, 0.4122, 0.0694], ["Lu", 0.3666, 0.6663, 0.4535], ["O", 0.4912, 0.519, 0.8094], ["O", 0.4832, 0.6122, 0.0924], ["Y", 0.23, 0.953, 0.9629], ["O", 0.4824, 0.7499, 0.5771], ["O", 0.5409, 0.7644, 0.8433], ["O", 0.4824, 0.3199, 0.9944], ["O", 0.7691, 0.6581, 0.8337], ["N", 0.2737, 0.6489, 0.7357], ["O", 0.5942, 0.124, 0.1968], ["Lu", 0.7054, 0.9361, 0.1912], ["Lu", 0.3716, 0.3329, 0.3952], ["O", 0.9749, 0.8624, 0.5896], ["O", 0.6877, 0.2368, 0.6918], ["Lu", 0.348, 0.8432, 0.6828], ["Y", 0.6319, 0.3828, 0.53], ["N", 0.7338, 0.5533, 0.1301], ["O", 0.3067, 0.9314, 0.1932], ["Lu", 0.6254, 0.2838, 0.126], ["Lu", 0.8694, 0.3837, 0.3756], ["Lu", 0.9203, 0.8959, 0.4096], ["O", 0.6179, 0.9988, 0.5459], ["O", 0.973, 0.4977, 0.2455], ["Y", 0.3653, 0.4448, 0.0961], ["O", 0.7568, 0.2562, 0.4526], ["O", 0.3661, 0.8272, 0.982], ["O", 0.7983, 0.2949, 0.2142], ["O", 0.9391, 0.1848, 0.7972], ["Y", 0.7916, 0.1147, 0.8956], ["Lu", 0.1554, 0.8597, 0.2494], ["O", 0.735, 0.3051, 0.9685], ["Y", 0.1287, 0.5612, 0.8549], ["Lu", 0.8587, 0.7911, 0.7195], ["O", 0.6133, 0.0774, 0.8558], ["O", 0.415, 0.9996, 0.7505], ["Lu", 0.4144, 0.0701, 0.2032], ["Y", 0.1435, 0.1341, 0.4382], ["O", 0.5856, 0.8476, 0.0781], ["N", 0.8289, 0.0325, 0.0785], ["O", 0.2574, 0.82, 0.5136], ["O", 0.5359, 0.9421, 0.3063], ["Y", 0.0732, 0.2794, 0.8906], ["Y", 0.3522, 0.4579, 0.6897], ["O", 0.2521, 0.4383, 0.2595], ["N", 0.9254, 0.3965, 0.5789], ["O", 0.2395, 0.3076, 0.0246], ["Y", 0.1472, 0.297, 0.1937], ["Lu", 0.0417, 0.0142, 0.739], ["Y", 0.6084, 0.6535, 0.704], ["O", 0.726, 0.7526, 0.5973], ["N", 0.1783, 0.3992, 0.7611], ["Y", 0.5993, 0.3546, 0.8317], ["O", 0.8164, 0.7747, 0.0967], ["Lu", 0.5116, 0.9404, 0.9164], ["Lu", 0.133, 0.5835, 0.3058], ["O", 0.0976, 0.8798, 0.0703], ["Lu", 0.348, 0.2125, 0.8972], ["O", 0.9624, 0.455, 0.9024], ["Lu", 0.6772, 0.6904, 0.0009], ["Lu", 0.4336, 0.7862, 0.1788], ["O", 0.4429, 0.2787, 0.7452], ["Lu", 0.868, 0.5063, 0.739], ["Lu", 0.8489, 0.6611, 0.2457], ["Y", 0.8685, 0.2194, 0.6146], ["Lu", 0.9244, 0.8875, 0.0115], ["Lu", 0.6096, 0.8283, 0.4595], ["Lu", 0.5408, 0.1167, 0.6749], ["O", 0.2315, 0.2932, 0.5066], ["O", 0.025, 0.2503, 0.3388], ["O", 0.2514, 0.5693, 0.0003], ["O", 0.7649, 0.8039, 0.3392], ["Lu", 0.9104, 0.1364, 0.2162], ["O", 0.0522, 0.0002, 0.3234], ["O", 0.512, 0.234, 0.4844], ["Y", 0.1243, 0.7306, 0.6116], ["O", 0.8071, 0.0343, 0.3379], ["N", 0.8935, 0.9414, 0.8308], ["O", 0.3911, 0.0665, 0.0105], ["O", 0.289, 0.1847, 0.2894], ["Lu", 0.1091, 0.4111, 0.5796], ["O", 0.6885, 0.4732, 0.693], ["O", 0.1797, 0.8848, 0.7663], ["O", 0.2698, 0.7012, 0.2771], ["O", 0.5119, 0.696, 0.3389], ["Y", 0.3907, 0.6569, 0.9084], ["O", 0.0236, 0.1073, 0.5734], ["O", 0.0137, 0.7453, 0.3153], ["Y", 0.6408, 0.1147, 0.398], ["O", 0.0005, 0.2546, 0.0773], ["O", 0.7179, 0.4987, 0.3976], ["O", 0.9907, 0.6427, 0.7211], ["O", 0.5057, 0.3856, 0.2447], ["O", 0.4348, 0.4825, 0.5073]]}, "run_times": ["r²SCAN and HSE06 on the channel's crystal in our DFT code (8 atoms): 8 s on 16 vCPUs (Intel Xeon).", "melt, quench and vibrations of the glass with PET-MAD, 6 runs (97 atoms): 1,610 to 1,893 s each on 4 vCPUs (AMD EPYC).", "r²SCAN relaxation of the glass in our DFT code, 6 runs (97 atoms): 231 to 639 s each on 16 vCPUs (AMD EPYC, Intel Xeon).", "levels of the glass in our DFT code, once with HSE06 and twice with dielectric-dependent PBE0, 6 runs (97 atoms): 412 to 849 s each on 16 vCPUs (AMD EPYC, Intel Xeon).", "melt and quench of the insulator on the channel with PET-MAD, 10 runs (272 atoms): 753 to 1,747 s each on 16 vCPUs (AMD EPYC, Intel Xeon).", "r²SCAN relaxation of the stack in our DFT code, 10 runs (368 atoms): 267 to 894 s each on 16 vCPUs (AMD EPYC, Intel Xeon)."]}